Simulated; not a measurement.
{"formula": "CdS", "space_group": "F-43m", "property": "electronic permittivity and Born charges", "method": {"name": "HSE06 perturbation theory, with the ions held, on the structure from r²SCAN", "program": "dft", "known_error": "In our tests of HSE06 on 19 crystals without moments, the electronic permittivity was typically 2% from the measured one, and at worst 35% too low."}, "notes": ["The indices and the reflectance, at normal incidence, hold well below the gap and above the vibrations, and the polarisability is by Clausius and Mossotti's relation.", "The structure's stability wasn't tested in HSE06.", "The remaining notes are on the crystal's structure and ground state.", "The gap in r²SCAN is typically 20 to 30% too narrow, by our tests."], "values": {"electronic_permittivity": 5.15, "refractive_index": 2.27, "principal_refractive_indices": [2.27, 2.27, 2.27], "birefringence": 0.0, "reflectance_below_the_gap": 0.151, "electronic_polarisability_Å3_per_formula_unit": 7.04, "electronic_permittivity_tensor": [[5.15, 0, 0], [0, 5.15, 0], [0, 0, 5.15]], "born_charges_e": [{"site": "Cd", "mean": 2.19}, {"site": "S", "mean": -2.19}]}, "measured": ["Measured: electronic permittivity 5.27 (zincblende).", "Measured: refractive index 2.5 (hawleyite, at 589 nm).", "Measured on CdS (P63mc): size of the birefringence 0.03 (single crystal).", "Measured on CdS (P63mc): size of the birefringence 0.017 (single crystal, at 1400 nm).", "Measured on CdS (hexagonal, P63mc): size of the birefringence 0.023 (at 589 nm)."], "structure": {"cell": {"a": 5.878}, "sites": [["Cd", "4a", 0, 0, 0], ["S", "4c", 0.25, 0.25, 0.25]], "relaxed_in": "r²SCAN", "starting_structure": "a measured one from the Crystallography Open Database"}, "ground_state": {"method": "r²SCAN", "program": "dft", "energy_above_hull_meV_per_atom": 0, "magnetic_order": "none"}, "run_times": {"this_property": ["HSE06 single point (2 atoms, 5×5×5 k-mesh): 3 s on 16 vCPUs (AMD EPYC).", "HSE06 DFPT permittivity and Born charges with their ground state (2 atoms, 5×5×5 k-mesh, 6×6×6 k-mesh for the field's response in a reduced basis, 3×3×3 k-mesh for the exact exchange in that response): 48 s on 16 vCPUs (AMD EPYC).", "Together these used 14 vCPU-minutes."]}}